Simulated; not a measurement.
{"formula": "Y2Bi2O7", "space_group": "Fd-3m", "property": "magnetic ground state among collinear orders", "method": {"name": "r²SCAN", "program": "dft", "known_error": "On oxides and halides that come out as metals without a U in our tests, it told rightly whether a magnet has a net moment or is an antiferromagnet in 25 of 44, and gave moments to 32 of 38 that have no magnetic order. Its competing phases and elements may have used any of our builds. Put on one zero, their energies agreed within 0.13 meV per atom in nine of ten, but about one magnetic run in fifty ended in another state."}, "notes": ["The moments are spins alone, and a site's is that within a sphere whose radius is about 0.4 of its atom's shortest bond.", "A label such as O2 counts that element's sites, in the structure's order.", "The values with spin–orbit coupling rest on a further run, with no atom moved and the spins started along c. All the others leave it out.", "The polarisation is averaged over about 0.1 eV.", "Without a U, r²SCAN can turn an insulating oxide or halide with moments into a metal.", "r²SCAN can give a metal moments that are too large, or that the real one lacks, and can choose the wrong order."], "caution": "Some of these results are doubtful; see the notes after them.", "values": {"magnetic_order": "ferromagnetic", "kind_of_order_is_decided_in_this_method": false, "net_moment_μB_per_formula_unit": 0.79, "magnetisation_T": 0.058, "site_moments_μB": {"Bi": 0.05, "O2": 0.1}, "spin_polarisation_at_fermi_level_percent": 52, "with_spin_orbit": {"net_spin_moment_μB_per_formula_unit": 1.04}, "without_it_on_the_same_k_points": {"net_spin_moment_μB_per_formula_unit": 1.07}, "list_of_orders": [{"order": "parallel spins", "energy_meV_per_magnetic_atom": -0.8}, {"order": "no moments", "energy_meV_per_magnetic_atom": 0}]}, "structure": {"origin_choice": 2, "cell": {"a": 10.821}, "sites": [["Y", "16c", 0, 0, 0], ["Bi", "16d", 0.5, 0.5, 0.5], ["O", "8a", 0.125, 0.125, 0.125], ["O", "48f", 0.3984, 0.125, 0.125]], "relaxed_in": "r²SCAN", "starting_structure": "a calculated one from the Materials Project"}, "ground_state": {"method": "r²SCAN", "program": "dft", "energy_above_hull_meV_per_atom": 146}, "notes_on_the_results": {"notes": ["By their coarse meshes of k-points, the list's energies can be several meV off.", "Another structure of this formula, one from the Materials Project in space group P2_1, lies 31 meV per atom below the crystal.", "The magnetic order is undecided, since the lowest states are too close to rank with confidence. One of them has no moments, and the values are for another.", "No state is clearly lower than this one, of those found from six collinear starts. The list's distances and energies, per magnetic atom, are from rougher runs with fewer k-points, on the structure relaxed from parallel spins. With the two compared states relaxed and with the full k-points, the best other state lies 0.6 meV per magnetic atom higher. One rougher run, whose opposed spins are slight within the atomic spheres, ended 0.3 meV per magnetic atom below parallel spins, and isn't counted among the other states. The atoms that count as magnetic here are all of the Bi and 6/7 of the O.", "It isn't a half-metal: the majority spin has a gap of 1.59 eV, but the Fermi level lies 0.16 eV below it.", "Its states at the Fermi level have no value with spin–orbit coupling, since the ground state and the further runs with it and without it don't all have the same net moment, which may or may not be the coupling's doing.", "By the formula's charges, its Bi has a partly filled s shell, so in the real crystal those ions may split into two valences, and have no moments. In our tests the lowest forms of BaBiO₃, SrBiO₃ and BiO₂ had two Bi sites and no moments."]}}